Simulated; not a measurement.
{"material": "amorphous Ge₁₁Si₅Te₆₈Se₁₆", "nominal_atomic_percent": {"Ge": 11.0, "Se": 16.0, "Si": 5.0, "Te": 68.0}, "how_its_cells_were_made": "A learned potential (a NEP) cooled 6 melts of about 100 atoms (starting temperature 1200 K) at 0.7 K/ps, under 0.3 GPa, and another, PET-MAD, annealed them. VASP, in r²SCAN+rVV10 without spin, then relaxed each glass's atoms and volume at 0 K. The melts were cooled under a load, which was chosen to bring six trial glasses near their measured densities. So fast a quench leaves more disorder than a real glass has, and the composition may really crystallise or unmix.", "cell": "Number 1 of 6. One cell's values scatter about the glass's.", "atoms_in_the_cell": {"Ge": 11, "Se": 16, "Si": 5, "Te": 68}, "structure": {"method": "A learned potential's quench, last relaxed in r²SCAN+rVV10 by our DFT code.", "cubic_cell_side_angstrom": 15.196, "positions_angstrom": {"Ge": [[13.68, 10.86, 5.88], [5.55, 8.26, 5.89], [5.0, 8.72, 12.32], [12.86, 10.88, 12.8], [7.75, 6.48, 3.43], [14.31, 13.15, 10.61], [11.04, 7.87, 12.83], [3.47, 6.77, 0.01], [8.68, 6.57, 7.09], [8.03, 3.17, 8.56], [3.37, 6.46, 7.95]], "Se": [[4.53, 6.1, 5.9], [14.37, 8.59, 5.59], [9.56, 12.69, 4.72], [0.44, 9.54, 2.12], [3.03, 6.74, 2.36], [1.27, 7.28, 14.49], [1.74, 11.74, 14.63], [0.61, 14.97, 0.36], [8.88, 5.32, 9.13], [12.0, 9.3, 2.82], [0.49, 14.37, 12.14], [14.58, 10.85, 11.14], [7.17, 8.36, 7.69], [13.2, 12.5, 14.53], [12.97, 8.76, 13.89], [8.02, 5.08, 5.36]], "Si": [[8.16, 13.61, 6.31], [14.0, 8.5, 3.34], [2.13, 13.39, 0.99], [0.98, 7.4, 1.58], [0.1, 13.28, 14.09]], "Te": [[14.91, 14.04, 8.19], [4.35, 1.57, 0.35], [1.74, 12.77, 3.38], [4.72, 0.27, 11.81], [12.4, 0.18, 1.68], [9.8, 10.52, 6.08], [13.88, 3.03, 11.27], [3.47, 9.8, 6.09], [7.17, 14.28, 10.12], [4.37, 2.83, 4.54], [7.79, 2.97, 2.56], [12.4, 14.51, 4.96], [10.01, 6.5, 2.03], [13.56, 3.31, 0.53], [3.27, 8.94, 8.78], [1.32, 4.0, 10.56], [4.49, 5.07, 9.91], [5.49, 2.92, 8.2], [11.15, 7.25, 6.4], [11.1, 5.25, 13.1], [5.71, 13.17, 3.28], [4.5, 11.29, 12.01], [6.08, 12.18, 6.05], [4.6, 14.0, 0.52], [3.0, 0.66, 5.77], [9.55, 2.11, 6.69], [7.69, 5.81, 13.22], [14.98, 0.14, 4.77], [9.64, 10.61, 0.79], [9.52, 4.13, 0.66], [14.87, 3.0, 4.34], [12.85, 6.15, 10.16], [12.2, 3.39, 4.6], [12.58, 1.15, 14.26], [9.33, 13.5, 8.51], [11.89, 14.11, 10.86], [9.68, 0.31, 2.33], [13.06, 1.23, 9.35], [12.78, 11.83, 3.59], [2.59, 0.18, 9.74], [0.88, 5.73, 7.38], [0.71, 11.73, 6.94], [5.67, 11.89, 9.58], [2.08, 3.11, 13.14], [15.01, 7.63, 9.1], [11.15, 8.41, 10.27], [11.87, 11.23, 7.71], [8.82, 8.55, 14.21], [10.62, 11.44, 11.66], [6.95, 8.91, 3.76], [7.23, 7.71, 11.3], [4.2, 13.94, 7.63], [5.13, 8.75, 14.91], [7.78, 12.15, 14.74], [9.51, 13.97, 13.58], [8.4, 0.83, 15.12], [5.96, 5.05, 2.22], [2.98, 7.38, 11.47], [14.36, 6.07, 2.71], [2.71, 2.4, 2.38], [4.28, 4.58, 13.93], [12.22, 4.8, 7.07], [7.44, 0.72, 5.61], [13.81, 5.27, 13.83], [1.96, 2.3, 8.03], [8.77, 1.84, 10.76], [3.93, 11.14, 2.83], [6.47, 2.38, 12.19]]}}, "density": {"method": "The volume that VASP's r²SCAN+rVV10 gave after the learned potential's quench.", "known_error": "It was about 4% under the measured density in 32 chalcogenide glasses and films.", "g_per_cm3": 5.15}, "thermal_conductivity": {"method": "Calculated by the harmonic theory of Allen and Feldman, in r²SCAN+rVV10 without spin, by our plane-wave PAW DFT code. That relaxed the cell's atoms again at its volume, to 0.003 eV/Å, and found its force constants by perturbation theory, at 300 eV and Γ. They were interpolated to 4×4×4 wavevectors. The long-ranged forces of the Born charges are left out in this cell, where the filled and empty levels at that k-point, which may be a defect's, lie within 0.5 eV, and the levels there are smeared by 0.05 eV. A mode's diffusivity sums its couplings to the others by the heat flux, and we gave that sum's delta function a Gaussian's standard deviation of 0.28 meV, which is four spacings of the lower half of the modes. The modes have Bose–Einstein statistics, and the structure is frozen at every temperature. Anharmonicity, the long free paths of sound waves, any electrons' heat and a film's interfaces are left out.", "known_error": "It usually reads low, and it failed its check on changes. For about 35 chalcogenide glasses and films at room temperature, it gave a median of about 0.75 of the measured value, and 0.6 to 1.15 for eight in ten. Most bulk selenides read about 0.7, as did Ge₂Sb₂Te₅, the best-measured film, while one laboratory's films and two Te-rich glasses mostly read high. It followed the changes among bulk Ge–Ga–Se glasses, but among like tellurides it did worse than assuming none. Other temperatures are unchecked, and many such glasses soften or crystallise below 600 K.", "at_300_k_w_per_m_k": 0.122, "along_x_y_and_z_at_300_k_w_per_m_k": [0.118, 0.129, 0.117], "by_temperature_w_per_m_k": {"100 K": 0.116, "150 K": 0.119, "200 K": 0.121, "250 K": 0.121, "300 K": 0.122, "400 K": 0.122, "500 K": 0.122, "600 K": 0.122}}, "run_times": ["r²SCAN+rVV10 relaxation, perturbation theory and Allen–Feldman sums in our DFT code (100 atoms): 3,229 s on 16 vCPUs (AMD EPYC)."]}